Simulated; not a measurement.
{"formula": "CaGeSeO6", "space_group": "P312", "property": "relaxed structure and formation energy", "method": {"name": "r²SCAN", "program": "dft", "known_error": "On oxides and halides in our tests, it missed measured formation enthalpies by 0.07 eV per atom and volumes by 1% on average. Its competing phases and elements may have used one too. Put on one zero, their energies agreed within 0.13 meV per atom in nine of ten, but about one magnetic run in fifty ended in another state."}, "notes": ["A learned potential took the relaxation's first steps, and DFT finished it. No distortion of lower symmetry was looked for, except any that an order of spins or orbitals brings, so the crystal may be unstable against one.", "The hull is built from a list of measured and predicted phases of these elements, in the same method. Most of those were relaxed by a learned potential and then loosely by DFT, which in a few left the potential's cell as it was.", "Our list of phases has no other structure of this formula, so none was compared.", "The gap in r²SCAN is typically 20 to 30% too narrow, by our tests."], "values": {"formation_energy_eV_per_atom": -1.732, "energy_above_hull_meV_per_atom": 84, "cohesive_energy_eV_per_atom": 4.57, "band_gap_eV": 3.59, "gap_is_direct": false, "least_direct_gap_eV": 3.81, "density_g_per_cm3": 4.58, "volume_Å3_per_atom": 11.6, "magnetic_order": "none", "dimensions_of_bonding": 3, "is_polar": false, "nearest_neighbours_Å": {"Se–O": 1.8, "Ge–O": 1.89, "Ca–O": 2.37}, "neighbours": {"Ca": "6 O at 2.37 Å [CaO₆ octahedron, angles 84 to 98°]", "Ge": "6 O at 1.89 Å [GeO₆ octahedron, angles 79 to 97°]", "Se": "6 O at 1.80 Å [SeO₆ octahedron, angles 83 to 97°]", "O": "1 Se at 1.80 Å, 1 Ge at 1.89 Å (Se–O–Ge 99°) and 1 Ca at 2.37 Å"}, "shortest_distances_of_other_pairs_Å": {"Ca–Ge": 3.79}, "lowest_mixture_of_other_formulas": [{"formula": "CaSeO4", "space_group": "Cmce", "share_of_atoms": 0.667, "formation_energy_eV_per_atom": -1.815, "structure_is_from": "the Materials Project"}, {"formula": "GeO2", "space_group": "P4_2/mnm", "share_of_atoms": 0.333, "formation_energy_eV_per_atom": -1.818, "structure_is_from": "the Materials Project"}], "energy_above_that_mixture_meV_per_atom": 84}, "structure": {"cell": {"a": 4.871, "c": 5.08}, "sites": [["Ca", "1a", 0, 0, 0], ["Ge", "1d", "1/3", "2/3", 0.5], ["Se", "1f", "2/3", "1/3", 0.5], ["O", "6l", 0.3824, 0.0131, 0.7028]], "relaxed_in": "r²SCAN", "before_relaxation": {"source": "a calculated one from the Open Quantum Materials Database", "space_group": "P312", "cell": {"a": 4.896, "c": 5.003}, "sites": [["Ca", "1a", 0, 0, 0], ["Ge", "1d", "1/3", "2/3", 0.5], ["Se", "1f", "2/3", "1/3", 0.5], ["O", "6l", 0.3811, 0.0123, 0.7086]]}}, "notes_on_the_results": {"notes": ["Through its 6 O, Ca shares corners with 6 Ge and 6 Se. Through its 6 O, Ge shares edges with 3 Se, and corners with 6 Ca. Through its 6 O, Se shares edges with 3 Ge, and corners with 6 Ca.", "The formation energy is relative to fcc Ca, diamond Ge, trigonal Se and O₂ molecules.", "No moments survive from a start with parallel spins.", "The band gap is indirect, from a point near k = (0.33, 0, 0) to Γ. The least direct gap lies at Γ. Here k is in the reciprocal axes of the conventional cell."]}, "run_times": {"relaxation_and_ground_state": ["The learned potential PET-MAD, first guess at the structure, which DFT may not use (9 atoms): 11 s on 4 vCPUs (Intel Xeon).", "r²SCAN single point, 2 runs (9 atoms): 11 s (5×5×5 k-mesh, spin-polarised) and 15 s (8×8×8 k-mesh) on 4 vCPUs (AMD EPYC).", "r²SCAN relaxation (9 atoms, 5×5×5 k-mesh, 5 steps): 12 s on 4 vCPUs (AMD EPYC).", "r²SCAN single point with band energies, 2 runs (9 atoms, 5×5×5 k-mesh): 11 s (bands at 21 k-points) and 17 s (bands at 96 k-points) on 4 vCPUs (AMD EPYC).", "Together these used 5.1 vCPU-minutes."]}}